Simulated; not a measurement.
{"formula": "Ni2TiIn", "space_group": "Fm-3m", "property": "Bader charges", "method": {"name": "r²SCAN, with Bader's analysis of the density", "program": "our DFT code", "known_error": "In our tests on over 100 crystals, our DFT code's and VASP's mean charges of an element differed by 0.01 e in the median, and by about 0.3 e at most, in perchlorates, where our DFT code's match a calculation with all the electrons."}, "notes": ["A Bader charge is not an oxidation state: in a salt it's usually smaller, and in an alloy it also counts how the atoms share the space.", "Our own script averages the atoms' charges, and gives any maximum of the density on a bond between two like atoms of a non-metal or metalloid to those atoms.", "Electrons between the atoms, as in an electride, count as an atom's unless the density has a maximum there."], "caution": "The crystal's structure or ground state is in some doubt; see the notes after the results.", "values": {"mean_charges_e": {"Ni": -0.74, "Ti": 1.39, "In": 0.09}, "mean_basin_volumes_Å3": {"Ni": 14.6, "Ti": 10.2, "In": 16.5}}, "structure": {"cell": {"a": 6.067}, "sites": [["Ni", "8c", 0.25, 0.25, 0.25], ["Ti", "4a", 0, 0, 0], ["In", "4b", 0.5, 0.5, 0.5]], "relaxed_in": "r²SCAN", "starting_structure": "a calculated one from the Materials Project"}, "ground_state": {"method": "r²SCAN", "program": "our DFT code", "energy_above_hull_meV_per_atom": 22, "magnetic_order": "none"}, "notes_on_the_results": {"notes": ["The remaining notes are on the crystal's structure and ground state.", "Learned potentials relaxed some other structures of this formula and put them higher, and DFT didn't calculate them, so one may still be lower."]}, "run_times": {"this_property": ["Our DFT code, r²SCAN single point with Bader charges (4 atoms, 16×16×16 k-mesh): 12 s on 4 vCPUs (Intel Xeon)."]}}